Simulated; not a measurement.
{"formula": "K3NaP2O6F2", "space_group": "P-3m1", "property": "Bader charges", "method": {"name": "r²SCAN, with Bader's analysis of the density", "program": "our DFT code", "known_error": "In our tests on over 100 crystals, our DFT code's and VASP's mean charges of an element differed by 0.01 e in the median, and by about 0.3 e at most, in perchlorates, where our DFT code's match a calculation with all the electrons."}, "notes": ["A Bader charge is not an oxidation state: in a salt it's usually smaller, and in an alloy it also counts how the atoms share the space.", "Our own script averages the atoms' charges, and gives any maximum of the density on a bond between two like atoms of a non-metal or metalloid to those atoms.", "The remaining notes are on the crystal's structure and ground state.", "The gap in r²SCAN is typically 20 to 30% too narrow, by our tests."], "structure": {"cell": {"a": 5.73, "c": 7.351}, "sites": [["K", "1a", 0, 0, 0], ["K", "2d", "1/3", "2/3", 0.3317], ["Na", "1b", 0, 0, 0.5], ["P", "2d", "1/3", "2/3", 0.7554], ["O", "6i", 0.1857, 0.8143, 0.7062], ["F", "2d", "1/3", "2/3", 0.9771]], "relaxed_in": "r²SCAN", "starting_structure": "a measured one from the Crystallography Open Database"}, "values": {"mean_charges_e": {"K": 0.88, "Na": 0.9, "P": 3.85, "O": -1.58, "F": -0.86}, "mean_basin_volumes_Å3": {"K": 19.1, "Na": 8.2, "P": 2.9, "O": 17.5, "F": 16.3}}, "ground_state": {"method": "r²SCAN", "program": "our DFT code", "energy_above_hull_meV_per_atom": 0, "magnetic_order": "none"}, "run_times": {"this_property": ["Our DFT code, r²SCAN single point with Bader charges (14 atoms, 240 k-points): 18 s on 4 vCPUs (AMD EPYC)."]}}